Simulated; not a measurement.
{"formula": "Y2Pd3ZnGe4", "space_group": "P-4m2", "property": "plasma frequency and Fermi velocity", "method": {"name": "r²SCAN", "program": "The DFT code and BoltzTraP2 26.3.1", "known_error": "In our tests on 28 metals, its plasma frequencies missed the measured ones by 13% in the median and were mostly too high, most of all in the magnets Fe and FeSn, at 1.7 and 2.6 times the measured."}, "notes": ["BoltzTraP2 interpolated the bands from 288 irreducible k-points. The sums over the Fermi surface are at 300 K, without spin–orbit coupling. The plasma frequency is Drude's, unscreened. All electrons are taken to have one mean free path λ, which isn't calculated. Correlations that make electrons heavier are left out."], "structure": {"cell": {"a": 4.083, "c": 10.93}, "sites": [["Y", "2g", 0, 0.5, 0.2414], ["Pd", "1a", 0, 0, 0], ["Pd", "2g", 0, 0.5, 0.6379], ["Zn", "1b", 0.5, 0.5, 0], ["Ge", "1c", 0.5, 0.5, 0.5], ["Ge", "1d", 0, 0, 0.5], ["Ge", "2g", 0, 0.5, 0.8606]], "relaxed_in": "r²SCAN", "starting_structure": "a calculated one from the Alexandria database"}, "values": {"plasma_frequency_eV": 4.52, "rms_fermi_velocity_1e5_m_per_s": 6.93, "resistivity_times_mean_free_path_1e-16_ohm_m2": 17.3, "lowest_plasma_frequency_eV": 3.86, "highest_plasma_frequency_eV": 4.82, "resistivity_times_mean_free_path_along_best_axis_1e-16_ohm_m2": 15.5, "resistivity_times_mean_free_path_along_worst_axis_1e-16_ohm_m2": 22.2}, "ground_state": {"method": "r²SCAN", "program": "dft", "energy_above_hull_meV_per_atom": 23, "magnetic_order": "none"}, "notes_on_the_results": {"notes": ["The plasma frequency is 4.82 eV in the ab plane and 3.86 along c, with a root mean square of 4.52. On their own k-mesh, these sums have 0.30 states per eV and atom at the Fermi level.", "The resistivity times λ is 15.5 × 10⁻¹⁶ Ω m² in the ab plane and 22.2 along c, with a harmonic mean of 17.3."]}, "run_times": {"this_property": ["r²SCAN single point with band energies (10 atoms, 256 k-points, bands at 50 k-points): 24 s on 4 vCPUs (AMD EPYC).", "r²SCAN single point with band energies, 4 runs (10 atoms, 256 k-points): from 13 s (bands at 126 k-points) to 30 s (bands at 320 k-points) on 16 vCPUs (AMD EPYC), summing to 78 s.", "BoltzTraP2, band interpolation and Boltzmann transport, 3 runs (10 atoms): from 5 s (5 bands, 50 irreducible k-points) to 5 s (6 bands, 288 irreducible k-points) on 4 vCPUs (AMD EPYC), summing to 15 s.", "Together these used 23 vCPU-minutes."]}}